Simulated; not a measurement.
{"formula": "BaCuMgTe3", "space_group": "Cmcm", "property": "relaxed structure and formation energy", "method": {"name": "r²SCAN+rVV10", "program": "dft"}, "notes": ["A learned potential took the relaxation's first steps, and DFT finished it. No distortion of lower symmetry was looked for, except any that an order of spins or orbitals brings, so the crystal may be unstable against one.", "The values with spin–orbit coupling rest on a further run, with no atom moved. All the others leave it out.", "The hull is built from a list of measured and predicted phases of these elements, in the same method. Most of those were relaxed by a learned potential and then loosely by DFT, which in a few left the potential's cell as it was.", "In our tests the cohesive energies of 22 transition metals missed by 0.4 eV per atom on average, and a compound carries its elements' errors in proportion.", "The states at the Fermi level are averaged over about 0.1 eV.", "A label such as Te1 counts that element's sites, in the structure's order.", "The formation energy is relative to bcc Ba, fcc Cu, hcp Mg and trigonal Te.", "Our list of phases has no other structure of this formula, so none was compared."], "structure": {"cell": {"a": 4.405, "b": 13.838, "c": 11.382}, "sites": [["Ba", "4c", 0, 0.2469, 0.25], ["Cu", "4c", 0, 0.5431, 0.25], ["Mg", "4a", 0, 0, 0], ["Te", "4c", 0, 0.9457, 0.25], ["Te", "8f", 0, 0.3615, 0.5517]], "relaxed_in": "r²SCAN+rVV10", "before_relaxation": {"source": "a calculated one from the Alexandria database", "space_group": "Cmcm", "cell": {"a": 4.445, "b": 14, "c": 11.52}, "sites": [["Ba", "4c", 0, 0.2455, 0.25], ["Cu", "4c", 0, 0.5425, 0.25], ["Mg", "4a", 0, 0, 0], ["Te", "4c", 0, 0.9446, 0.25], ["Te", "8f", 0, 0.3623, 0.5513]]}}, "values": {"formation_energy_eV_per_atom": -1.008, "energy_above_hull_meV_per_atom": 69, "cohesive_energy_eV_per_atom": 3.62, "band_gap_eV": 0.0, "states_at_fermi_level_per_eV_per_atom": 0.5, "unenhanced_sommerfeld_coefficient_mJ_per_K2_per_mol_of_atoms": 1.19, "density_g_per_cm3": 5.82, "volume_Å3_per_atom": 28.91, "magnetic_order": "none", "formation_energy_with_spin_orbit_eV_per_atom": -1.01, "band_gap_with_spin_orbit_eV": 0.0, "states_at_fermi_level_with_spin_orbit_per_eV_per_atom": 0.45, "dimensions_of_bonding": 3, "is_polar": false, "nearest_neighbours_Å": {"Cu–Te": 2.58, "Mg–Te": 2.94, "Ba–Te": 3.49}, "neighbours": {"Ba": "8 Te (4 at 3.49, 2 at 3.52 and 2 at 3.78 Å) and 2 Cu at 3.58 Å [1 more Te at 4.17 Å]", "Cu": "4 Te (2 at 2.58 and 2 at 2.61 Å) [CuTe₄ tetrahedron, angles 105 to 119°]", "Mg": "6 Te (2 at 2.94 and 4 at 2.98 Å) [MgTe₆ octahedron, angles 85 to 95°]", "Te1": "2 Cu at 2.58 Å (117° apart), 2 Mg at 2.94 Å and 2 Ba at 3.52 Å", "Te2": "1 Cu at 2.61 Å, 2 Mg at 2.98 Å and 3 Ba (2 at 3.49 and 1 at 3.78 Å)"}, "shortest_distances_of_other_pairs_Å": {"Cu–Mg": 3.65}, "lowest_mixture_of_other_formulas": [{"formula": "Ba2MgTe3", "space_group": "Pnma", "share_of_atoms": 0.5, "formation_energy_eV_per_atom": -1.759, "structure_is_from": "Alexandria"}, {"formula": "Cu5Te4", "space_group": "Pmm2", "share_of_atoms": 0.3, "formation_energy_eV_per_atom": -0.076, "structure_is_from": "our own calculations"}, {"formula": "MgTe", "space_group": "P6_3mc", "share_of_atoms": 0.1, "formation_energy_eV_per_atom": -1.029, "structure_is_from": "the Materials Project"}, {"formula": "MgTe2", "space_group": "Pa-3", "share_of_atoms": 0.1, "formation_energy_eV_per_atom": -0.716, "structure_is_from": "the Materials Project"}], "energy_above_that_mixture_meV_per_atom": 69}, "notes_on_the_results": {"notes": ["Through its 8 Te, Ba shares faces with 2 Ba, edges with 4 Ba, 3 Cu and 6 Mg, and corners with 4 Cu and 4 Mg. Through its 4 Te, Cu shares edges with 3 Ba and 4 Mg, and corners with 4 Ba and 2 Cu (Cu–Te–Cu 117°). Through its 6 Te, Mg shares edges with 6 Ba, 4 Cu and 2 Mg, and corners with 4 Ba and 2 Mg (Mg–Te–Mg 150°).", "No lower state came from starting with parallel or opposed spins."], "on_the_method": {"known_error": "On compounds with a large volume per atom in our tests, it missed measured formation enthalpies by 0.06 eV per atom and volumes by 1.7% on average. Its competing phases and elements may have used any of our builds. Put on one zero, their energies agreed within 0.13 meV per atom in nine of ten, but about one magnetic run in fifty ended in another state."}}, "run_times": {"relaxation_and_ground_state": ["The learned potential PET-MAD, first guess at the structure, which DFT may not use (12 atoms): 14 s on 4 vCPUs (AMD EPYC).", "r²SCAN+rVV10 single point, 2 runs (12 atoms): 12 s (96 k-points, light settings) and 24 s (24 k-points, spin-polarised) on 4 vCPUs.", "r²SCAN+rVV10 single point, 9 runs: from 7 s (12 atoms, 96 k-points, spin-polarised, light settings) to 26 s (24 atoms, 48 k-points, spin-polarised, light settings) on 16 vCPUs, summing to 2.0 min.", "r²SCAN+rVV10 relaxation (12 atoms, 108 k-points, 5 steps): 21 s on 16 vCPUs (Intel Xeon).", "r²SCAN+rVV10 single point with band energies (12 atoms, 144 k-points, bands at 140 k-points): 12 s on 16 vCPUs (AMD EPYC).", "r²SCAN+rVV10 single point with density of states (12 atoms, 81 k-points, 648-point k-mesh for the density of states): 10 s on 16 vCPUs (AMD EPYC).", "r²SCAN+rVV10+SOC single point with density of states (12 atoms, 81 k-points, 648-point k-mesh for the density of states): 47 s on 16 vCPUs (AMD EPYC).", "Together these used 60 vCPU-minutes."]}}